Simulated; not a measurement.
{"what": "The passage of one Rh atom through monolayer h-BN with a single B vacancy whose 3 rim atoms are replaced by O.", "series": ["Metals through monolayer h-BN with a single B vacancy whose 3 rim atoms are replaced by O (the metal changes)", "Rh through openings in monolayer h-BN (the opening changes)"], "method": "Plane-wave PAW DFT in our DFT code, with a smooth cutoff about 540 eV, Gaussian smearing of 0.01 eV, a dipole correction and a search for lower electronic states at each minimum and top. Structures, and every value that names no other method, are from r²SCAN+rVV10 on Γ alone, at its own lattice constant. The values of HSE06+rVV10, rev-vdW-DF2, RPBE are single points at those structures, and not their own minima or saddles. HSE06's rVV10 has our DFT code's own fitted damping. RPBE has no dispersion. The periodic cell is neutral, with one guest, and the sheet free-standing, with no substrate, metal film or field. Energies are static, with no zero-point or thermal terms, and with collinear spin and no spin–orbit coupling.", "search": "The learned potential PET-MAD-S 1.6 proposed the structures: it dropped the atom on up to ten spots of each face (or of one, where they're alike) and put it at 16 random places in the sheet, all within 2.3 Å of the defect's middle, and relaxed 11 ways through, of which 3 had their minima relaxed in DFT. The minima and tops given here were then relaxed in r²SCAN+rVV10, with every atom free and the cell fixed, the tops by a climbing elastic band. The atom was also dropped into the widest channel in r²SCAN+rVV10 itself. The path is the lowest over all those hops, which may be joined through copies by symmetry. Hops that looked far lower than the highest weren't climbed. No path was tried on which the atom stays behind in place of one of the sheet's, so a lower route may exist.", "lab_check": "The barriers are unchecked, as we found no measured one for a metal's passage through a known opening. Against related measurements, mostly on supported sheets or bulk crystals, r²SCAN+rVV10 missed two of our marks. Taking a top under the free atom's energy plus 0.3 eV as passable, it gave 4 of 5 reported outcomes (3 of them inferred with DFT's help), but not the only one that was blocked, Au at bilayer silica. For K on graphene it gave a binding 46% (0.46 eV) stronger, and a height just over 7% lower, than those on graphite, against marks of 25% and 7%. It met our marks on 6 bond lengths in graphene's holes (1.2% off on average; 4 are EXAFS fits of N-doped carbon powders) and on adatoms' sites and magnetism (5 of 6 right, but not Co's site).", "known_errors": "The search can miss a lower path or minimum. A second one, with other random starts and twice the effort, moved 5 of 58 random cases' barriers by over 0.1 eV: one down by 0.4 eV (53%), and four up by 8 to 14%. Another learned potential led DFT to a barrier over 0.1 eV lower in 2 of 27 (by 4 to 5%), and to such a deeper minimum in 1 of 28 (by 7% of its binding). Cells about twice as large moved 10 barriers by 0.05 eV on average (1.5% of their mean, but 45% of the smallest), and their binding energies by up to 7%, though the cases that depend most on the k-mesh weren't among them. In 4 cases VASP, on the same structures, differed by up to 0.02 eV in the barrier (at most 8%) and up to 0.13 eV in the binding energy (29% of that one).", "definitions": "A minimum counts if the guest has pulled none of the sheet's atoms from its place and lies within 3.1 Å of the defect's axis, or else only where no other was found. A landing is the lowest such one that an atom dropped from that side relaxed into, which can lie within the sheet, or at which the proposed paths stopped at over 0.5 Å from the middle on that side, if the way from there has the same top. A barrier is the path's top over that landing, so it leaves out the energy to get away again afterwards. The binding energy is the free atom's and the empty sheet's, less that of the deepest minimum that counts, which needn't lie on the path. A height is over the sheet's middle plane, as that lies about the atom. The solid metal is fcc Rh.", "empty_sheet": {"cell": "O3B35N33", "unstrained_lattice_constant_A": 2.499, "faces_are_alike": true, "widest_straight_channel_radius_to_the_nuclei_A": 1.54, "buckling_A": 0.01, "cell_moment_muB": {"r²SCAN+rVV10": 0.0, "HSE06+rVV10": 0.0, "rev-vdW-DF2": 0.0, "RPBE": 0.0}, "highest_filled_and_lowest_empty_level_from_the_upper_vacuum_eV": {"r²SCAN+rVV10": [-6.14, -0.83], "HSE06+rVV10": [-6.69, -1.02]}, "about": "This is the lowest form that was found from starts near the plain cut. One whose atoms have hopped to other sites could be lower.", "largest_move_as_the_opening_relaxed_A": 0.1}, "free_atom_moment_muB": {"r²SCAN+rVV10": 3.0, "HSE06+rVV10": 3.0, "rev-vdW-DF2": 3.0, "RPBE": 3.0}, "outcome": "A trap lies on the path, out of which the atom has to climb about 1.7 eV in r²SCAN+rVV10, more than the barrier from above.", "energies": {"barrier_from_above_eV": {"r²SCAN+rVV10": 1.52, "HSE06+rVV10": 1.65, "rev-vdW-DF2": 1.33, "RPBE": 1.04}, "binding_energy_eV": {"r²SCAN+rVV10": 1.05, "HSE06+rVV10": 0.98, "rev-vdW-DF2": 1.36, "RPBE": 0.65}, "top_over_the_free_atom_eV": {"r²SCAN+rVV10": 0.7, "HSE06+rVV10": 0.97, "rev-vdW-DF2": 0.25, "RPBE": 0.71}, "top_over_the_deepest_minimum_eV": {"r²SCAN+rVV10": 1.75, "HSE06+rVV10": 1.96, "rev-vdW-DF2": 1.61, "RPBE": 1.37}, "deepest_minimum_over_the_solid_metal_eV": {"r²SCAN+rVV10": 4.73}, "top_over_the_solid_metal_eV": {"r²SCAN+rVV10": 6.49}, "deepest_minimum_over_an_adatom_on_the_perfect_sheet_eV": {"r²SCAN+rVV10": -0.05, "HSE06+rVV10": -0.03, "rev-vdW-DF2": -0.03, "RPBE": -0.06}, "top_over_an_adatom_on_the_perfect_sheet_eV": {"r²SCAN+rVV10": 1.7, "HSE06+rVV10": 1.93, "rev-vdW-DF2": 1.58, "RPBE": 1.31}}, "agreement": {"barrier_from_above": "The 4 functionals span 0.61 eV (40% of r²SCAN+rVV10's value), and agree on the sign.", "binding_energy": "The 4 functionals span 0.71 eV (68% of r²SCAN+rVV10's value), and agree on the sign.", "top_over_the_free_atom": "The 4 functionals span 0.72 eV (103% of r²SCAN+rVV10's value), and agree on the sign."}, "landing_from_above": {"height_A": 1.72, "nearest_neighbours_A": {"O": [2.11], "B": [2.25, 2.28]}, "guest_hirshfeld_moment_muB": 0.99, "guest_bader_charge_e": 0.2, "largest_move_of_a_sheet_atom_A": 0.49, "cell_moment_muB": {"r²SCAN+rVV10": 1.0, "HSE06+rVV10": 1.0, "rev-vdW-DF2": 1.0, "RPBE": 1.0}, "highest_filled_and_lowest_empty_level_from_the_upper_vacuum_eV": {"r²SCAN+rVV10": [-3.94, -2.67], "HSE06+rVV10": [-4.63, -2.34]}}, "deepest_minimum": {"height_A": 1.95, "nearest_neighbours_A": {"N": [2.11], "B": [2.28, 2.28]}, "guest_hirshfeld_moment_muB": 0.96, "guest_bader_charge_e": 0.13, "largest_move_of_a_sheet_atom_A": 0.09, "cell_moment_muB": {"r²SCAN+rVV10": 1.0, "HSE06+rVV10": 1.0, "rev-vdW-DF2": 1.0, "RPBE": 1.0}, "highest_filled_and_lowest_empty_level_from_the_upper_vacuum_eV": {"r²SCAN+rVV10": [-4.26, -3.06], "HSE06+rVV10": [-4.93, -2.36]}}, "top_of_the_path": {"height_A": 2.07, "nearest_neighbours_A": {"B": [1.94], "O": [1.95]}, "guest_hirshfeld_moment_muB": 0.93, "guest_bader_charge_e": 0.14, "sheet_bonds_opened": ["B–O from 1.37 to 2.30 Å"], "largest_move_of_a_sheet_atom_A": 1.45, "cell_moment_muB": {"r²SCAN+rVV10": 1.0, "HSE06+rVV10": 1.0, "rev-vdW-DF2": 1.0, "RPBE": 1.0}, "highest_filled_and_lowest_empty_level_from_the_upper_vacuum_eV": {"r²SCAN+rVV10": [-4.69, -3.32], "HSE06+rVV10": [-5.49, -2.7]}, "energy_of_bending_the_sheet_alone_eV": 4.58}, "path": {"about": "From above to below, in r²SCAN+rVV10. Energies count from the landing from above, and the images' include the smearing's entropy.", "steps": [{"minimum_eV": 0.0, "height_A": 1.72, "nearest_neighbours_A": {"O": [2.11], "B": [2.25, 2.28]}}, {"hop": "not climbed, as it looked far lower than the highest"}, {"minimum_eV": -0.22, "height_A": 1.92, "nearest_neighbours_A": {"B": [2.16, 2.41], "N": [2.17]}}, {"hop": "climbed", "top_eV": 1.52, "images_height_A": [1.92, 2.02, 1.94, 1.93, 1.94, 2.05, 2.07, 1.34, 0.76], "images_eV": [-0.22, -0.13, 0.11, 0.04, 0.11, -0.04, 1.52, 0.82, 0.17], "images_cell_moment_muB": [1.0, 1.0, 1.0, 1.0, 1.0, 1.0, 1.0, 1.0, 1.0], "its_dips_relaxed": [{"minimum_eV": -0.23, "height_A": 1.95, "nearest_neighbours_A": {"N": [2.11], "B": [2.28, 2.28]}}, {"minimum_eV": -0.19, "height_A": 1.93, "nearest_neighbours_A": {"B": [2.15, 2.46], "N": [2.22]}}]}, {"minimum_eV": 0.17, "height_A": 0.76, "nearest_neighbours_A": {"O": [1.92, 2.18], "B": [1.98, 2.21]}}, {"hop": "climbed", "top_eV": 1.09, "images_height_A": [0.76, 0.6, -0.46, -1.2, -1.69, -1.72], "images_eV": [0.17, 0.3, 1.09, 0.96, 0.05, 0.0], "images_cell_moment_muB": [1.0, 1.0, 1.0, 1.0, 1.0, 1.0]}, {"minimum_eV": 0.0, "height_A": -1.72, "nearest_neighbours_A": {"O": [2.11], "B": [2.25, 2.28]}}], "crosses_this_far_from_the_axis_A": 0.8, "higher_paths_tops_eV": [2.23]}, "structures": {"about": "Cartesian positions in Å, from r²SCAN+rVV10, of the guest and of 24 of the sheet's atoms about its way.", "cell": [[14.996, 0.0, 0.0], [-7.498, 12.987, 0.0], [0.0, 0.0, 14.0]], "empty": ["O 1.34 -0.77 0.00", "B -1.22 2.17 0.00", "O 0.00 1.54 0.00", "N -1.25 3.62 0.00", "B 1.27 -2.14 0.00", "N 2.51 -2.89 0.00", "B 2.49 -0.03 0.00", "N 3.76 -0.73 0.00", "B 1.22 2.17 0.00", "N 2.46 1.42 0.00", "B 3.76 -2.17 0.00", "B -5.00 0.00 0.00", "N -3.76 -0.73 0.00", "B -2.50 -4.33 0.00", "N -1.25 -5.04 0.00", "B -3.76 -2.17 0.00", "N -2.51 -2.89 0.00", "B -2.49 -0.03 0.00", "O -1.34 -0.77 0.00", "B -3.72 2.15 0.00", "N -2.46 1.42 0.00", "B 0.00 -4.30 0.00", "B -1.27 -2.14 0.00", "N 0.00 -2.84 0.00"], "landing_from_above": ["Rh -0.99 -0.59 1.57", "O 1.33 -0.79 0.15", "B -1.23 2.19 -0.03", "O -0.01 1.54 0.12", "N -1.25 3.62 -0.06", "B 1.28 -2.16 -0.02", "N 2.51 -2.89 -0.05", "B 2.49 -0.04 0.12", "N 3.75 -0.73 0.06", "B 1.21 2.17 0.10", "N 2.45 1.42 0.13", "B 3.76 -2.17 0.01", "B -4.99 0.00 0.04", "N -3.75 -0.73 0.05", "B -2.50 -4.32 0.04", "N -1.24 -5.04 -0.02", "B -3.75 -2.17 0.06", "N -2.51 -2.89 0.05", "B -2.48 -0.02 -0.06", "O -1.36 -0.78 -0.50", "B -3.73 2.16 -0.09", "N -2.46 1.44 -0.13", "B 0.00 -4.31 -0.08", "B -1.26 -2.13 -0.04", "N 0.02 -2.85 -0.12"], "deepest_minimum": ["Rh 0.00 -2.24 1.96", "O 1.34 -0.76 -0.05", "B -1.22 2.17 0.00", "O 0.00 1.54 0.02", "N -1.25 3.62 -0.01", "B 1.29 -2.13 0.09", "N 2.52 -2.90 0.03", "B 2.50 -0.03 -0.01", "N 3.76 -0.72 0.01", "B 1.22 2.17 0.00", "N 2.46 1.43 -0.01", "B 3.76 -2.17 0.01", "B -5.00 0.00 0.01", "N -3.76 -0.72 0.02", "B -2.51 -4.33 0.01", "N -1.25 -5.04 -0.01", "B -3.76 -2.17 0.02", "N -2.52 -2.90 0.03", "B -2.50 -0.03 -0.01", "O -1.34 -0.76 -0.04", "B -3.73 2.15 0.00", "N -2.46 1.43 0.00", "B 0.00 -4.32 -0.01", "B -1.29 -2.14 0.09", "N 0.00 -2.85 -0.05"], "top_of_the_path": ["Rh -1.33 -1.64 2.66", "O 1.33 -0.80 0.28", "B -1.24 2.19 -0.10", "O -0.02 1.54 -0.12", "N -1.25 3.63 -0.20", "B 1.29 -2.17 0.23", "N 2.51 -2.90 0.02", "B 2.48 -0.05 0.10", "N 3.75 -0.74 0.03", "B 1.20 2.16 -0.08", "N 2.44 1.40 0.00", "B 3.76 -2.18 -0.01", "B -4.98 0.00 0.12", "N -3.74 -0.70 0.35", "B -2.50 -4.35 0.14", "N -1.24 -5.06 0.06", "B -3.73 -2.15 0.33", "N -2.49 -2.92 0.41", "B -2.54 0.12 0.57", "O -1.50 -0.23 1.33", "B -3.74 2.17 -0.11", "N -2.49 1.47 0.01", "B 0.02 -4.34 0.07", "B -1.21 -2.47 0.91", "N 0.04 -2.91 0.34"]}, "run_times": ["relaxation with r²SCAN+rVV10 in our DFT code (2 atoms): 4 s on 8 vCPUs (AMD EPYC).", "starting structures, relaxed by the learned potential PET-MAD-S 1.6 (71 atoms): 59 s on 4 vCPUs (AMD EPYC).", "r²SCAN+rVV10 relaxations in our DFT code, with searches for lower electronic states, 15 runs (71 to 72 atoms): 30 to 326 s each on 16 vCPUs (AMD EPYC).", "a search for resting places and paths, by the learned potential PET-MAD-S 1.6 (72 atoms): 1,955 s on 8 vCPUs (AMD EPYC).", "r²SCAN+rVV10 climbing elastic band in our DFT code, with a search for lower electronic states at its top, 6 runs (72 atoms): 345 to 1,103 s each on 16 vCPUs (AMD EPYC).", "single points in our DFT code, with searches for lower electronic states, by r²SCAN+rVV10, rev-vdW-DF2, RPBE, 5 runs (1 to 72 atoms): 46 to 187 s each on 16 vCPUs (AMD EPYC).", "HSE06+rVV10 single point in our DFT code, started from r²SCAN+rVV10's, with searches for lower electronic states, 5 runs (1 to 72 atoms): 14 to 26 s each on one H200.", "single points in our DFT code, with searches for lower electronic states, by r²SCAN+rVV10 (71 atoms): 61 s on 16 vCPUs (AMD EPYC).", "r²SCAN+rVV10 relaxation of the solid metal in our DFT code (1 atoms): 12 s on 8 vCPUs (AMD EPYC)."]}